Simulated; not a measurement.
{"formula": "C18H10O4", "space_group": "P-1", "property": "effective masses", "method": {"name": "r²SCAN+rVV10 without spin–orbit coupling or phonons, as the bare bands' conductivity masses, averaged over each edge's carriers at 300 K", "program": "The DFT code and BoltzTraP2 26.3.1", "known_error": "We have no test on crystals of molecules, whose masses depend strongly on the functional, and whose real carriers often hop as small polarons."}, "notes": ["A carrier's mass is the harmonic mean over directions.", "The distance to the next band is the least at one k-point, among the states within 0.1 eV of the edge.", "Coordinates of k are in the reciprocal axes of the conventional cell."], "caution": "The crystal's structure or ground state is in some doubt; see the notes after the results.", "values": {"electron_mass_mₑ": 1.5, "electron_masses_by_direction_mₑ": {"at 4° from [111]": 0.65, "at 18° from [1−1−1]": 3.0, "at 14° from [01−1]": 14}, "electron_density_of_states_mass_mₑ": 2.5, "effective_density_of_conduction_states_at_300_K_per_cm3": 1e+20, "conduction_bottom_at": "zone-boundary point k = (0.5, −0.5, 0.5)", "distance_to_the_next_conduction_band_eV": 1.12, "hole_mass_mₑ": 1.0, "hole_masses_by_direction_mₑ": {"at 6° from [111]": 0.39, "at 18° from [1−1−1]": 2.8, "at 13° from [01−1]": 44}, "hole_density_of_states_mass_mₑ": 2.6, "effective_density_of_valence_states_at_300_K_per_cm3": 1.1e+20, "valence_top_at": "zone-boundary point k = (0, 0, 0.5)", "distance_to_the_next_valence_band_eV": 1.54}, "structure": {"cell": {"a": 6.803, "b": 6.994, "c": 7.582, "alpha": 110.78, "beta": 94.21, "gamma": 110.38}, "sites": [["C", "2i", 0.0418, 0.0368, 0.1002], ["C", "2i", 0.129, 0.2542, 0.2263], ["C", "2i", 0.2086, 0.3564, 0.4332], ["C", "2i", 0.2311, 0.2694, 0.5691], ["C", "2i", 0.2328, 0.627, 0.3192], ["C", "2i", 0.2668, 0.586, 0.492], ["C", "2i", 0.3048, 0.4177, 0.7625], ["C", "2i", 0.3423, 0.7348, 0.685], ["C", "2i", 0.3573, 0.6469, 0.8209], ["H", "2i", 0.0415, 0.9156, 0.1582], ["H", "2i", 0.1962, 0.0935, 0.5252], ["H", "2i", 0.3212, 0.3555, 0.8724], ["H", "2i", 0.3889, 0.9121, 0.7257], ["H", "2i", 0.4077, 0.7547, 0.9741], ["O", "2i", 0.146, 0.4203, 0.1626], ["O", "2i", 0.2683, 0.7967, 0.2959]], "relaxed_in": "r²SCAN+rVV10", "starting_structure": "a measured one from the Crystallography Open Database"}, "ground_state": {"method": "r²SCAN+rVV10", "program": "dft", "energy_above_hull_meV_per_atom": 237, "magnetic_order": "none"}, "notes_on_the_results": {"notes": ["The remaining notes are on the crystal's structure and ground state.", "Its volume ends 5% smaller than in the measured structure from which it began. The calculation leaves out thermal and zero-point expansion.", "In our tests on crystals of molecules, so narrow a gap in r²SCAN+rVV10 was typically 25 to 40% narrower than HSE06's, which may itself be too narrow."]}, "run_times": {"this_property": ["r²SCAN+rVV10 single point with band energies, 5 runs (32 atoms, 36 k-points): from 11 s (bands at 92 k-points) to 18 s (bands at 320 k-points) on 16 vCPUs (AMD EPYC), summing to 69 s.", "BoltzTraP2, band interpolation and Boltzmann transport (32 atoms, 2 bands, 613 irreducible k-points): 7 s on 4 vCPUs (AMD EPYC).", "Together these used 19 vCPU-minutes."]}}